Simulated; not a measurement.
{"subject": "Diffusion of one Ta adatom on W(110) under 1.5% of biaxial tension", "series": ["Adatoms on W(110) under 1.5% of biaxial tension, in which the adatom changes", "Ta adatoms on W(110), under strain, in which the biaxial strain changes"], "substrate": "The cell has W₆₄ and one adatom, in 11.12 × 11.12 Å at 109°, and is 22.2 Å high. It was cut from the bcc crystal (a = 3.162 Å in r²SCAN+rVV10), with close-packed rows along x, and its lowest 32 atoms are held. The clean slab was relaxed in each semilocal method, also from one random shake, which found nothing lower by over 0.02 eV. No other reconstruction was tried, whatever the real face does.", "method": {"r²SCAN+rVV10": "Plane-wave PAW in the DFT code, with a cutoff of 450 eV (the middle of a smooth one), 3 × 3 k-points centred on Γ, Gaussian smearing of 0.15 eV extrapolated to zero, and a dipole correction. Sites and saddles were run without spin, unless a test of each found a lower magnetic state. Each site and saddle is converged to 0.03 eV/Å on DFT's own forces, and each saddle's DFT curvature along its path is negative or nearly zero, unless a doubt says otherwise. Forces had an SCF tolerance of 1e-6 eV an atom, which is looser than the default. Each energy had the default, and the program's search for lower electronic states.", "PBEsol": "Converged in the same way at its own lattice constant (-0.2%), with a cutoff of 420 eV. Its points began at r²SCAN+rVV10's, and it had no search of its own for other sites or paths.", "RPBE": "Converged in the same way at its own lattice constant (+1.1%), with a cutoff of 420 eV. Its points began at r²SCAN+rVV10's, and it had no search of its own for other sites or paths.", "search": "The learned potential PET-MAD-S v1.6.0 and then PET-OMat-S v1.0.0, corrected to this case's 8 r²SCAN+rVV10 points, proposed the structures. From 6 unlike places it found 1 site and traced 2 paths between sites, and 2 exchanges with one surface atom, of which DFT followed the lowest if it came within about 0.6 eV of the hops. Every energy here is DFT's, but which sites a saddle joins, and the stability of each point in other directions, rest on that corrected potential. An exchange that DFT didn't follow can still end far below the adatom's lowest site.", "left_out": "The energies have no zero-point or thermal part, and no spin–orbit coupling. The cell is neutral, and the surface has no defects but those named."}, "known_errors": ["No measurement on a strained, capped, alloyed or partly covered metal was compared. Against 87 measured barriers on flat faces, mostly of metals, r²SCAN+rVV10's median error is 26% (0.08 eV), more often too high than too low, which misses our mark of 20%. Between cases that share an adatom or a substrate and differ by over 0.1 eV, it has the right order in 169 of 186 pairs, with a mean error of 47% of the mean difference. The measurements have errors too, and those of different laboratories sometimes differ severalfold. On the 67 that all three have, the median errors are 25% in r²SCAN+rVV10, 26% in PBEsol and 19% in RPBE.", "Against 26 measured adsorption energies of metal atoms, nearly all on metals, r²SCAN+rVV10's median error is 26% (0.53 eV; always guessing the measured median gives 15%), and it binds too strongly in 21. That misses our mark of 10%.", "A harder search from other starts, begun on another potential, was made for 24 random cases of this sort. It changed none of 31 barriers by over 0.03 eV, and 2 more had a value in only one of the searches. Rearranged structures are only met by chance, and it met one over 0.1 eV below the usual search's lowest in 1 of those cases. In one its lowest site was 1.6 eV (20%) higher.", "In 15 random cases on flat metals, two more layers with a finer k-mesh and more vacuum changed barriers by a mean of 0.01 eV (2% of their mean size) and at most 0.03 eV, and adsorption energies by a mean of 0.04 eV (1% or less of their mean size) and at most 0.14 eV. In 1 case the larger cell gave no barrier. In one more the two cells' lowest sites were unlike structures, 2.8 eV apart.", "In 11 random cases on flat metals, a wider cell changed barriers by a mean of 0.01 eV (3% of their mean size) and at most 0.07 eV, and adsorption energies by a mean of 0.04 eV (1% of their mean size) and at most 0.11 eV. In one more the two cells' lowest sites were unlike structures, 1.1 eV apart."], "meanings": "An adsorption energy is from the clean slab and the free atom, and is negative where the atom binds. A barrier for hopping is the highest saddle on the lowest route that was found from the adatom's lowest site to a copy of it, less that site's energy. A structure counts as rearranged, and not as a site, if an atom of the slab has left its place, or if the adatom lies over 2 Å below where it would touch the slab from above (by covalent radii).", "energies_eV": {"barrier for hopping, in the easiest direction": {"r²SCAN+rVV10": 0.768, "PBEsol": 0.779, "RPBE": 0.742}, "adsorption energy": {"r²SCAN+rVV10": -7.557, "PBEsol": -8.13, "RPBE": -6.863}}, "agreement_between_methods": ["The barrier for hopping spans 0.037 eV among these 3 methods, or 5% of their mean size.", "The adsorption energy spans 1.267 eV among these 3 methods, or 17% of their mean size.", "They agree on the sign of each energy that more than one of them gives."], "rates_per_second": {"about": "At 25, 100, 250 and 400 °C, for crossing one copy of that saddle from the site that its barrier counts from, by transition-state theory with no tunnelling or recrossing. Every method takes r²SCAN+rVV10's prefactors, which treat the adatom alone, on a held slab, as a quantum harmonic oscillator. The prefactors haven't been checked against measurements, and an error of 0.1 eV in a barrier changes a rate 49-fold at 25 °C and 5.6-fold at 400 °C.", "hopping, in the easiest direction": {"prefactor": "1.4e12, 1.4e12, 1.4e12, 1.4e12 (from vibrations of 1.3, 3.2 and 5.3 THz at the site, and 3.0 and 5.5 THz across the saddle)", "r²SCAN+rVV10": "1.5e-1, 5.9e1, 5.6e4, 2.5e6", "PBEsol": "9.5e-2, 4.2e1, 4.4e4, 2.1e6", "RPBE": "4.0e-1, 1.3e2, 9.9e4, 3.9e6", "fastest_over_slowest": "4.2, 3.2, 2.3, 1.9"}}, "routes_in_r²SCAN+rVV10": {"barrier for hopping, in the easiest direction": "Routes of this height span the whole plane. On the corrected potential one of them has 1 move, of 2.8 Å, and advances by (0.9, -2.6) Å."}, "sites_and_saddles_in_r²SCAN+rVV10": {"lowest site": {"place": "a long bridge (the lattice's own site)", "nearest_neighbours_A": "2 W at 2.52, 1 W at 2.84, 1 W at 2.85", "height_over_the_clean_slab's_outermost_atom_A": 1.89, "most_displaced_atom_of_the_slab": "W, by 0.12 Å", "adatom's_Bader_charge_e": 0.29, "adatom's_Hirshfeld_moment_muB": 0.0, "change_in_the_work_function_eV": -0.6, "atoms_around_the_adatom_A": "Ta 0.00 0.00 0.00; W 0.96 1.35 -1.90; W -0.95 -1.35 -1.90; W -1.80 1.28 -1.79; W 1.81 -1.28 -1.79; W 0.00 0.00 -4.06"}, "saddle of the hop": {"energy_over_the_lowest_site_eV": 0.768, "place": "a short bridge", "nearest_neighbours_A": "1 W at 2.46, 1 W at 2.47", "height_over_the_clean_slab's_outermost_atom_A": 1.95, "most_displaced_atom_of_the_slab": "W, by 0.10 Å", "adatom's_Bader_charge_e": 0.32, "adatom's_Hirshfeld_moment_muB": 0.0, "change_in_the_work_function_eV": -0.57, "adatom's_rough_share_of_the_motion_along_the_path": 0.96, "atoms_around_the_adatom_A": "Ta 0.00 0.00 0.00; W -1.47 -0.04 -1.98; W 1.47 0.04 -1.98; W 0.45 2.56 -1.88; W -0.45 -2.57 -1.88; W -2.31 2.60 -1.91; W 2.32 -2.60 -1.91"}}, "clean_surface": {"work_function_eV": {"r²SCAN+rVV10": 4.92, "PBEsol": 4.86, "RPBE": 4.61}, "top_layer's_d_band_centre_from_the_Fermi_level_eV": {"r²SCAN+rVV10": {"W": 0.03}}}, "free_atom": {"moment_muB": {"r²SCAN+rVV10": 3.0, "PBEsol": 3.0, "RPBE": 3.0}}, "run_times": ["r²SCAN+rVV10 relaxation of a bulk metal in the DFT code (1 atoms): 9 s on 8 vCPUs (AMD EPYC).", "r²SCAN+rVV10 relaxation of a clean slab (64 atoms): 472 s on 16 vCPUs (AMD EPYC).", "search for sites and paths on the learned potential PET-MAD-S v1.6.0 (65 atoms): 172 s on 8 vCPUs (AMD EPYC).", "r²SCAN+rVV10 single points that steer the search in the DFT code, 2 runs (65 atoms): 198 to 489 s each on 16 vCPUs (AMD EPYC 9755, Intel Xeon).", "search for sites and paths on the learned potential PET-OMat-S v1.0.0, corrected to the DFT points so far, 3 runs (65 atoms): 72 to 167 s each on 8 vCPUs (AMD EPYC).", "r²SCAN+rVV10 points that settle a minimum, and its search for lower states, in the DFT code (65 atoms): 483 s on 16 vCPUs (AMD EPYC).", "r²SCAN+rVV10 points that settle a saddle, and its search for lower states, in the DFT code (65 atoms): 1,297 s on 16 vCPUs (Intel Xeon).", "r²SCAN+rVV10 single point of a clean slab, with the search for lower states, in the DFT code (64 atoms): 1,197 s on 16 vCPUs (AMD EPYC).", "r²SCAN+rVV10 states of a free atom in the DFT code (1 atoms): 49 s on 8 vCPUs (AMD EPYC).", "r²SCAN+rVV10 single points for the adatom's vibrations in the DFT code, 2 runs (65 atoms): 327 to 782 s each on 16 vCPUs (Intel Xeon).", "PBEsol relaxation of a bulk metal in the DFT code (1 atoms): 8 s on 8 vCPUs (AMD EPYC).", "PBEsol relaxation of a clean slab, 2 runs (64 atoms): 21 to 381 s each on 16 vCPUs (AMD EPYC, Intel Xeon).", "PBEsol single point of a clean slab, with the search for lower states, in the DFT code (64 atoms): 325 s on 16 vCPUs (AMD EPYC).", "PBEsol states of a free atom in the DFT code (1 atoms): 16 s on 8 vCPUs (AMD EPYC).", "PBEsol points that settle a minimum, and its search for lower states, in the DFT code (65 atoms): 778 s on 16 vCPUs (Intel Xeon).", "PBEsol points that settle a saddle, and its search for lower states, in the DFT code (65 atoms): 362 s on 16 vCPUs (Intel Xeon).", "RPBE relaxation of a bulk metal in the DFT code (1 atoms): 7 s on 8 vCPUs (AMD EPYC).", "RPBE relaxation of a clean slab, 2 runs (64 atoms): 24 to 1,897 s each on 16 vCPUs (AMD EPYC, Intel Xeon).", "RPBE single point of a clean slab, with the search for lower states, in the DFT code (64 atoms): 338 s on 16 vCPUs (Intel Xeon 6975P-C).", "RPBE states of a free atom in the DFT code (1 atoms): 17 s on 8 vCPUs (AMD EPYC).", "RPBE points that settle a minimum, and its search for lower states, in the DFT code (65 atoms): 244 s on 16 vCPUs (AMD EPYC).", "RPBE points that settle a saddle, and its search for lower states, in the DFT code (65 atoms): 377 s on 16 vCPUs (Intel Xeon)."]}